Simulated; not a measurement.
{"formula": "Mg4Ag4Ga3", "space_group": "C2/m", "property": "optical response and colour of a metal", "method": {"name": "r²SCAN", "program": "dft", "known_error": "In our tests on 21 metals, its reflectance near 633 nm missed the measured one by 4 percentage points in the median, but by 19 to 28 in copper, TiN and AuAl₂, and in an earlier test by 38 in VN."}, "notes": ["The spectrum is that of independent particles, without local fields or spin–orbit coupling. The free electrons' damping isn't calculated, but taken as 0.1 eV. The transitions between bands are smeared by 0.1 eV, and their lifetimes, which would smooth peaks and dips, are left out.", "A reflectance is a flat surface's at normal incidence, and the colour is that of its mirror reflection in daylight. They and ε are means over polarisations. The film is free-standing and has that mean ε, and the sunlight is AM1.5G. The sphere is far smaller than the wavelength, and a value for a range is a mean over photon energy.", "r²SCAN puts the filled d bands of Ag too high, so any transitions from them begin too low, in a true metal by some tenths of an eV.", "The lowest plasmon is taken as the first energy at which ε₁ rises through zero with an ε₂ under 2, or under 5 if that zero is sharp. The strongest peak of energy loss can lie far higher. Over 8 eV ε₁ often grazes zero, so the plasmon can be many eV wide, and another zero could have counted. Its energy hasn't been tested against measurement."], "caution": "The crystal's structure or ground state is in some doubt; see the notes after the results.", "values": {"unscreened_plasma_energy_of_free_electrons_eV": 5.69, "least_unscreened_plasma_energy_over_polarisations_eV": 4.46, "polarisation_of_plasmon_and_onset": "in the direction in which the crystal conducts best", "lowest_plasmon_eV": 10.83, "interband_onset_eV": null, "reflectance_percent": {"450 nm": 77, "550 nm": 72, "633 nm": 71, "650 nm": 71}, "permittivity_at_633_nm": {"ε1": -13, "ε2": 32}, "interband_ε2": {"0.5 eV": 94, "0.75 eV": 69, "1 eV": 53, "1.25 eV": 35, "1.5 eV": 27, "2 eV": 31, "3 eV": 9.6, "5 eV": 2.6}, "plasmonic_quality_−ε1/ε2_at_633_nm": 0.4, "colour_CIELAB": {"L*": 88, "a*": 0, "b*": -4, "C*": 4}, "sunlight_absorbed_by_an_opaque_piece_percent": 26, "daylight_through_a_10_nm_film_percent": 13, "width_of_hyperbolic_range_eV": 0.0, "absorption_of_a_small_sphere_in_water_um2_per_um3": {"400 to 700 nm": 8.9, "700 to 1350 nm": 3.4}, "mean_interband_ε2_from_800_to_2500_nm": 53}, "structure": {"cell": {"a": 28.096, "b": 4.536, "c": 3.093, "beta": 91.76}, "sites": [["Mg", "4i", 0.1772, 0, 0.7061], ["Mg", "4i", 0.4456, 0, 0.3444], ["Ag", "4i", 0.0918, 0, 0.1757], ["Ag", "4i", 0.2667, 0, 0.2502], ["Ga", "2a", 0, 0, 0], ["Ga", "4i", 0.3536, 0, 0.7998]], "relaxed_in": "r²SCAN", "starting_structure": "a calculated one from the Alexandria database"}, "ground_state": {"method": "r²SCAN", "program": "dft", "energy_above_hull_meV_per_atom": 33, "magnetic_order": "none"}, "notes_on_the_results": {"notes": ["The free electrons' plasma energy is 5.69 eV (6.6 along c, 5.9 along b and 4.5 along a). The plasmon is given for light polarised in the direction in which the crystal conducts best. With the transitions between bands, the lowest plasmon lies at 10.83 eV, where that polarisation's ε₁ rises through zero and ε₂, with the free electrons' part, is 0.93.", "For light polarised in the direction in which the crystal conducts best, the ε₂ of the transitions between bands is already over 1 at 0.3 eV, the lowest energy that is looked at, so no onset is given. A clear window, in which it stays under 1 just above the plasmon, is looked for only where the plasmon lies under 5 eV.", "At 633 nm, by axis, ε is −23 + 18i at 9° from c, −11 + 42i nearly perpendicular to the bc plane and −4.7 + 35i along b. Depending on the polarisation, the reflectance runs from 65 to 79%, a contrast of 15 points by the unrounded values.", "The absorption of a small sphere of it in water has no strong, clear peak between 0.5 and 5 eV, but rises to 186 μm² per μm³ by 5 eV. The sphere's plasmon needs ε₁ near −3.5 and a small ε₂.", "From 1.59 eV to 1.83 eV, ε₁ is negative for one polarisation and positive for another. But to count as hyperbolic it has to be larger in size than ε₂ in both, and no such range is 0.05 eV wide. Within that stretch it comes nearest at 1.72 eV, where ε is −28 + 22i at 3° from c and 1.9 + 31i along b.", "The remaining notes are on the crystal's structure and ground state.", "The crystal's relaxation moved far from the starting structure.", "The crystal's relaxation began in space group P-1 with 11 atoms in the primitive cell, and ended within 0.03 Å of the higher symmetry of space group C2/m."]}, "run_times": {"this_property": ["r²SCAN single point with independent-particle optics (11 atoms, 336 k-points, 168-point k-mesh for the optics, 138 bands, k·p interpolation between the k-points): 82 s on 16 vCPUs (AMD EPYC)."]}}